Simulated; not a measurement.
{"formula": "BaPtInSn2", "space_group": "Imm2", "property": "optical response and colour of a metal", "method": {"name": "r²SCAN", "program": "dft", "known_error": "In our tests on 21 metals, its reflectance near 633 nm missed the measured one by 4 percentage points in the median, but by 19 to 28 in copper, TiN and AuAl₂, and in an earlier test by 38 in VN."}, "notes": ["The spectrum is that of independent particles, without local fields or spin–orbit coupling. The free electrons' damping isn't calculated, but taken as 0.1 eV. The transitions between bands are smeared by 0.1 eV, and their lifetimes, which would smooth peaks and dips, are left out.", "A reflectance is a flat surface's at normal incidence, and the colour is that of its mirror reflection in daylight. They and ε are means over polarisations. The film is free-standing and has that mean ε, and the sunlight is AM1.5G. The sphere is far smaller than the wavelength, and a value for a range is a mean over photon energy.", "The lowest plasmon is taken as the first energy at which ε₁ rises through zero with an ε₂ under 2, or under 5 if that zero is sharp. The strongest peak of energy loss can lie far higher. Over 8 eV ε₁ often grazes zero, so the plasmon can be many eV wide, and another zero could have counted. Its energy hasn't been tested against measurement."], "values": {"unscreened_plasma_energy_of_free_electrons_eV": 4.02, "least_unscreened_plasma_energy_over_polarisations_eV": 3.72, "polarisation_of_plasmon_and_onset": "along a", "lowest_plasmon_eV": 11.59, "interband_onset_eV": null, "reflectance_percent": {"450 nm": 54, "550 nm": 51, "633 nm": 55, "650 nm": 55}, "permittivity_at_633_nm": {"ε1": -1.5, "ε2": 18}, "interband_ε2": {"0.5 eV": 63, "0.75 eV": 48, "1 eV": 30, "1.25 eV": 25, "1.5 eV": 21, "2 eV": 17, "3 eV": 12, "5 eV": 6.5}, "plasmonic_quality_−ε1/ε2_at_633_nm": 0.08, "colour_CIELAB": {"L*": 78, "a*": 3, "b*": -1, "C*": 3}, "sunlight_absorbed_by_an_opaque_piece_percent": 41, "daylight_through_a_10_nm_film_percent": 26, "width_of_hyperbolic_range_eV": 0.0, "absorption_of_a_small_sphere_in_water_um2_per_um3": {"400 to 700 nm": 17, "700 to 1350 nm": 5.8}, "mean_interband_ε2_from_800_to_2500_nm": 35}, "structure": {"cell": {"a": 4.819, "b": 4.938, "c": 11.388}, "sites": [["Ba", "2a", 0, 0, 0], ["Pt", "2a", 0, 0, 0.352], ["In", "2b", 0, 0.5, 0.2525], ["Sn", "2a", 0, 0, 0.5836], ["Sn", "2b", 0, 0.5, 0.7499]], "relaxed_in": "r²SCAN", "starting_structure": "a guess, made by putting other elements into another crystal's structure, and relaxing or resizing it with learned potentials"}, "ground_state": {"method": "r²SCAN", "program": "dft", "energy_above_hull_meV_per_atom": 1, "magnetic_order": "none"}, "notes_on_the_results": {"notes": ["The free electrons' plasma energy is 4.02 eV (4.4 along a, 3.7 along b and 3.9 along c). The plasmon is given for light polarised along a, where the crystal conducts best. That polarisation's ε₁ first rises through zero at 2.15 eV, but with an ε₂ of 15 that is too damped to count as a plasmon. The lowest zero that is sharp, or has little loss, is the plasmon at 11.59 eV.", "For light polarised along a, the ε₂ of the transitions between bands is already over 1 at 0.3 eV, the lowest energy that is looked at, so no onset is given. A clear window, in which it stays under 1 just above the plasmon, is looked for only where the plasmon lies under 5 eV.", "At 633 nm, by axis, ε is −0.70 + 16i along a, −7.6 + 14i along b and 3.9 + 23i along c. Depending on the polarisation, it reflects 51% along a, 61% along b and 53% along c, a contrast of 10 points.", "The absorption of a small sphere of it in water has no strong, clear peak between 0.5 and 5 eV, but rises to 82 μm² per μm³ by 5 eV. The sphere's plasmon needs ε₁ near −3.5 and a small ε₂.", "From 1.08 eV to 2.38 eV, ε₁ is negative for one polarisation and positive for another. But to count as hyperbolic it has to be larger in size than ε₂ in both, and no such range is 0.05 eV wide. Within that stretch it comes nearest at 1.32 eV, where ε is −11 + 18i along a, −16 + 33i along b and 6.8 + 21i along c."]}, "run_times": {"this_property": ["r²SCAN single point with independent-particle optics (5 atoms, 480 k-points, 48 empty bands, k·p interpolation between the k-points): 30 min on 4 vCPUs (Intel Xeon)."]}}